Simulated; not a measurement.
{"formula": "CuFeO(PO4)", "space_group": "Pnma", "property": "electronic permittivity and Born charges", "method": {"name": "HSE06 perturbation theory, with the ions held, on the structure from r²SCAN+U (U = 2.5 eV on Fe), in its magnetic order and averaged over that order's domains", "program": "dft", "known_error": "In our tests of HSE06 on 15 magnetic insulators, beside four in which it gave no value or didn't finish, the electronic permittivity was typically 6% from the measured one, and no crystal's mean error was much over 10%, except in two compounds of Eu, whose values were 20 and 51% too high."}, "notes": ["The indices and the reflectance, at normal incidence, hold well below the gap and above the vibrations, and the polarisability is by Clausius and Mossotti's relation. A single permittivity is a mean over directions, and the single index and the reflectance follow from the mean electronic permittivity. The principal indices are listed lowest first, and the birefringence is their spread.", "Tensors have x along a and y in the plane of a and b, and a Born tensor is that of the atom at its site's listed position, with a row for each direction of the field. An element's sites are numbered in the structure's order.", "The structure's stability wasn't tested in HSE06.", "The remaining notes are on the crystal's structure and ground state.", "r²SCAN+U can choose the wrong magnetic order, or give one to a crystal that really has none."], "caution": "Some of these results are doubtful; see the notes after them.", "structure": {"cell": {"a": 7.584, "b": 6.407, "c": 7.144}, "sites": [["Cu", "4a", 0, 0, 0], ["Fe", "4c", 0.1757, 0.25, 0.287], ["P", "4c", 0.3921, 0.25, 0.8691], ["O", "4c", 0.0687, 0.25, 0.5313], ["O", "4c", 0.2364, 0.25, 0.0042], ["O", "4c", 0.4152, 0.25, 0.3699], ["O", "8d", 0.1236, 0.5564, 0.2399]], "relaxed_in": "r²SCAN+U (U = 2.5 eV on Fe)", "starting_structure": "a measured one from the Crystallography Open Database"}, "values": {"electronic_permittivity": 3.93, "refractive_index": 1.98, "principal_refractive_indices": [1.944, 1.958, 2.042], "birefringence": 0.098, "reflectance_below_the_gap": 0.108, "electronic_polarisability_Å3_per_formula_unit": 10.2, "electronic_permittivity_tensor": [[4.17, 0, 0], [0, 3.78, 0], [0, 0, 3.84]], "born_charges_e": [{"site": "Cu", "mean": 2.13, "tensor": [[1.82, -0.27, 0.14], [-0.24, 2.24, 0.33], [0.34, 0.28, 2.33]]}, {"site": "Fe", "mean": 3.86, "tensor": [[4.5, 0, -0.08], [0, 3.39, 0], [0.22, 0, 3.69]]}, {"site": "P", "mean": 4.25, "tensor": [[4.14, 0, 0.02], [0, 4.35, 0], [0.36, 0, 4.25]]}, {"site": "O1", "mean": -1.95, "tensor": [[-2.44, 0, 1.21], [0, -1.15, 0], [1.11, 0, -2.26]]}, {"site": "O2", "mean": -2.08, "tensor": [[-2.43, 0, 0.91], [0, -1.37, 0], [0.85, 0, -2.45]]}, {"site": "O3", "mean": -2.18, "tensor": [[-3.21, 0, -0.34], [0, -1.81, 0], [-0.28, 0, -1.51]]}, {"site": "O4", "mean": -2.01, "tensor": [[-1.18, 0.17, -0.17], [0.22, -2.83, -0.68], [-0.16, -0.74, -2.02]]}]}, "ground_state": {"method": "r²SCAN+U", "program": "dft", "energy_above_hull_meV_per_atom": 0, "magnetic_order": "antiferromagnetic"}, "notes_on_the_results": {"notes": ["Where the gap without exact exchange is narrow or closed, as it is here, HSE06's electronic permittivity can be far off.", "The remaining notes are on the crystal's structure and ground state.", "In its magnetic order, a distortion shifts atoms by up to 0.02 Å, which is averaged out in the structure that is given.", "The crystal has moments on Cu, which has no U, and in our tests on such compounds the gap in r²SCAN+U was typically a third of HSE06's."]}, "run_times": {"this_property": ["HSE06 single point (64 atoms, 8 k-points, spin-polarised): 2.3 min on 16 vCPUs (AMD EPYC).", "HSE06 DFPT permittivity and Born charges with their ground state (64 atoms, 8 k-points, further k-points of its own for the field's response, spin-polarised): 30 min on 32 vCPUs (AMD EPYC).", "Together these used 17 vCPU-hours."]}}